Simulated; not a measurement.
{"film": "amorphous In–Sn–Zn oxide (In:Sn:Zn = 3:1:2)", "defect": "an oxygen vacancy", "series": "Oxygen vacancies in amorphous In–Sn–Zn oxide (In:Sn:Zn = 3:1:2), from site to site", "method": "Plane-wave PAW DFT in our DFT code, at the one k-point (¼, ¼, ¼) and at the film's own fixed lattice. r²SCAN found the structures, with the middle of a smooth cutoff at 330 eV in the searches and then at 540 eV. HSE06, DD-PBE0 and HISS are single points at those structures, at 510 eV. DD-PBE0 has 1/ε∞ = 0.251 of exact exchange, by the film's calculated ε∞, and HISS is a double range-separated hybrid. An even number of electrons was relaxed without spin, and then tested for a lower magnetic state in r²SCAN, but in the hybrids only at saddles with a narrow gap. \"HSE06, relaxed\" is no single point, but has each structure converged again in HSE06. At each charge DFT relaxed starting structures about the site, and for a full shell that stayed there a learned potential proposed more. The lowest form at the site was taken, which needn't be the lowest in the cell. Where hops were searched, it then settled, step by step, into any lower minimum that it reaches with its electrons kept, either over less than 0.2 eV or, if that minimum is no hop away, by a way no higher than its lowest hop. Values are for the settled form unless they say otherwise. A vacancy lies at that O site of the perfect film which is left over when all O are matched to those by the least movement, so it can move while trapped electrons stay on some of the same metals. An ionised one often settles at another site, and its main level then includes that move. Annealing, which wasn't done, would let an ionised one find lower sites and the glass close up further about it, and so raise its levels. Where no other start held two electrons, some moved metals or an O by 1 to 3 Å to make room for them, and how fast such a form arises is unknown. A formation energy has the Fermi level at the conduction edge, counts O from ½O₂ and H from ½H₂ at rest, and has Kumagai and Oba's correction for a charge's images. A level (q/q′) is the Fermi level at which those charges tie. Levels are counted from the same method's conduction edge in the perfect cell, with its atoms at rest, so a negative one is in the gap and a positive one in the band. That edge is at Γ, from a 2×2×2 mesh. Electrons that spread over more than a quarter of the atoms are the band's, and give no value. Atoms' shares and charges, lengths and harmonic wavenumbers are r²SCAN's. A free energy adds the ideal gas and three modes for each atom that comes or goes, and no other change in the film's vibrations or edges. To see whether the glass itself had relaxed, each full shell's form was undone, with any missing O put back in the best of up to 25 holes. A form one hop away wasn't, and may include such a gain. It's the end of one of the lowest few hops, and others may end lower. A metal counts as bonded to O and to H within 2.65 and 2.45 Å for In, 2.6 and 2.35 Å for Sn and 2.5 and 2.25 Å for Zn. A bond to O is broken or made if it passes that by 0.15 Å on both sides. Coordinates are in Å from the O, the vacant site, the H or the middle of two H.", "film's_making": "The film is modelled by 6 cubic and periodic cells of 145 atoms, with no surface and no hydrogen of their own. They're fully oxidised (In at +3, Sn at +4, Zn at +2), so no cation dopes them, and they have no carriers. A learned potential cooled each from a melt, at 30 K/ps from 1,900 to 700 K, at no pressure. Its cations began mixed at random, and cells so small can't show whether they would separate. r²SCAN relaxed the cells to zero pressure, though a cube keeps a shear stress, mostly of 1 to 2 GPa, and aged them: it put a vacancy (neutral, and +2) or a proton at each O, or a hydride beside each metal atom, relaxed, undid that and relaxed again, and kept forms that were over 0.04 eV lower with no O–O or metal–metal bond. A wider search can still find lower ones. A sputtered or ALD film isn't made so, and its structure may differ.", "known_errors": "A random sample of defects was repeated, across some tens of amorphous oxides of In or Sn with various other cations. At the same structures, 34 r²SCAN levels differed in VASP by 0.03 eV, and 70 formation energies by 0.05 (root mean squares; 2 and 4% of the gap). From each method's conduction edge, 136 levels lay on average 0.53 eV higher in r²SCAN than in the RPA with G₀W₀'s edge, and 0.38 higher in HSE06 (20 and 14% of G₀W₀'s gap). DD-PBE0's and HISS's differed from the RPA's by 2 and 4% of it (root mean squares), though their gaps are 19 and 23% wider. None of those was a one-electron level, or that of a hydroxyl's own search. The following tests are of the same methods in amorphous In–Ga–Zn oxides, and not in this film. At 34 sites r²SCAN's search was repeated with twice the effort and another seed. Of their 60 forms, 49 kept their energy within 0.05 eV. Seven came out lower, by up to 0.4 eV (about 30% of r²SCAN's gap), and four higher, by up to 0.75. Forms in five compositions were relaxed again in cells eight times as large, in r²SCAN at the lower cutoff and with no new search. Some bare vacancies then gave their electrons to the band, and fell by 0.4 to 1.5 eV (30% of r²SCAN's gap or more), so the small cell can hold forms that a film wouldn't. They were all three neutral ones whose filled level lay within 0.3 eV of the conduction edge, three of 13 from there to 0.7, and seven of nine at +1 within 0.6, but none of 13 deeper forms. With electrons kept at the defect, 39 levels moved by 0.05 eV (root mean square; 4% of that gap), and 81 formation energies by 0.06, but 20 others, in which more than five atoms move over 0.5 Å, by 0.18 (15%). Where the ionised vacancy barely stays at its site, how far it settles depends on the search. ", "lab_check": "Nothing that this method gives for defects in this film has been checked against measurements. Against six measured amorphous oxides with Sn or Mg, HSE06's gaps were on average 31% too narrow, and HISS's and DD-PBE0's 12 and 15% off (root mean squares). What follows is of the same method in oxides of In, Ga and Zn alone. We found no measured thermodynamic level or formation energy of this defect in an amorphous film, so those and their trends with composition are unchecked. In crystalline ZnO, each method makes the vacancy deep, with no stable +1 charge, as is observed. Its filled level's depth there was 32% (1.0 eV) less than its absorption peak's energy in HSE06, which misses our bar of 0.8 eV, and 9 to 11% less in DD-PBE0 and HISS. With no bar set, 53 neutral vacancies' filled levels in amorphous InGaZnO₄ were compared with the mean optical depths of states in two sorts of transistor, which were put down to vacancies only by comparison with DFT. On average HSE06's were 17 and 31% too shallow, DD-PBE0's 36 and 13% too deep, and HISS's within 15%. HSE06's gap of amorphous InGaZnO₄ is 21% under measured ones, and DD-PBE0's and HISS's are 8 to 9% over.", "cell": {"atoms": "In30 Sn10 Zn20 O85", "side_Å": 12.31, "film's_density_g/cm³": 6.55}, "site": "cell 6, site 136 (In3Zn), an O that was chosen at random, apart from its cell's others", "that_O_in_the_perfect_film": {"its_metals_(and_how_many_O_each_has)": "Zn at 2.00 Å (5 O), In at 2.15 Å (6 O), In at 2.16 Å (7 O), In at 2.24 Å (6 O)", "Bader_charge_e": -1.27, "electron's_potential_energy_over_the_mean_at_O_eV": 0.11, "atoms_within_3.5_Å_xyz": "O 0.00 0.00 0.00; Zn -0.28 -1.43 1.37; In 0.32 2.10 0.28; In 1.50 -0.59 -1.43; In -2.00 0.06 -1.02; O -1.99 -1.87 -0.01; O -0.41 -0.23 -2.69; O 1.31 2.00 -1.69; O -1.54 2.10 -1.37; O -1.13 1.97 1.87; O 0.74 -0.30 2.83; O 2.45 -1.94 0.04; O 3.06 0.58 -0.25; O -1.95 -1.01 2.62"}, "cell's_gap_eV": {"r²SCAN": 0.92, "HSE06": 1.98, "DD-PBE0": 2.68, "HISS": 2.88, "HSE06, relaxed": 2.06}, "calculated_static_permittivity_in_the_correction": 14.7, "charges": [{"charge": "+2", "starting_structures": "28, of which 1 went to another place or bonding", "film's_change": {"furthest_move": "Zn by 0.53 Å", "move_over_0.5_Å": "1 Zn", "bonds_broken": "1 In–O", "bonds_made": "1 Zn–O"}, "atoms_within_3.5_Å_xyz": "In 0.27 2.34 0.28; O -0.32 -0.29 -2.37; In 1.69 -0.73 -1.57; O -1.79 -1.66 0.06; In -2.18 0.10 -1.10; Zn -0.33 -1.72 1.81; O 0.65 -0.17 2.53; O 1.26 1.99 -1.59; O -1.52 2.07 -1.31; O -1.16 1.98 1.77; O 2.99 0.52 -0.30; O 2.34 -1.96 0.05", "formation_energy_eV": {"r²SCAN": 2.98, "HSE06": 3.12, "DD-PBE0": 3.76, "HISS": 4.27, "HSE06, relaxed": 3.2}, "of_which_the_images'_correction_in_r²SCAN_eV": 0.45, "a_lower_form_one_hop_away": {"hop": "the vacancy moves", "barrier_in_r²SCAN_eV": 0.66, "formation_energy_eV": {"r²SCAN": 2.77, "HSE06": 2.79, "DD-PBE0": 3.43, "HISS": 3.8, "HSE06, relaxed": 2.86}}}, {"charge": "+1", "starting_structures": "7, of which 6 gave electrons to the conduction band", "trapped_electrons": {"of_the_highest_filled_level": "In with 4 O has 26% (and gains 0.39 e)"}, "film's_change": {"furthest_move": "O by 1.24 Å", "move_over_0.5_Å": "1 O and 3 In", "bonds_broken": "4 In–O", "bonds_made": "2 In–O and 2 Zn–O"}, "trapped_electrons'_Kohn–Sham_level_eV": {"r²SCAN": -0.23, "HSE06": -0.61, "DD-PBE0": -1.24, "HISS": -1.01, "HSE06, relaxed": -0.8}, "formation_energy_eV": {"r²SCAN": 3.57, "HSE06": 3.64, "DD-PBE0": 3.99, "HISS": 4.6, "HSE06, relaxed": 3.71}, "of_which_the_images'_correction_in_r²SCAN_eV": 0.17}, {"charge": "0", "starting_structures": "85, of which 59 gave electrons to the conduction band, 1 trapped their charge elsewhere in the film and 9 went to another place or bonding", "trapped_electrons": {"of_the_highest_filled_level": "In with 4 O has 26% (and gains 0.71 e)"}, "film's_change": {"furthest_move": "O by 1.27 Å", "move_over_0.5_Å": "1 O and 2 In", "bonds_broken": "3 In–O", "bonds_made": "2 In–O and 2 Zn–O"}, "atoms_within_3.5_Å_xyz": "In 0.31 1.91 0.28; O -0.23 -0.31 -2.42; In 1.67 -0.96 -1.53; In -2.22 0.09 -1.09; O -1.83 -1.68 0.04; Zn -0.28 -1.71 1.79; O 0.65 -0.14 2.58; O -1.51 1.99 -1.48; O 2.86 0.56 -0.39; O -1.20 2.02 1.86; O 2.33 -2.03 0.14; O -1.99 -0.99 2.68", "trapped_electrons'_Kohn–Sham_level_eV": {"r²SCAN": -0.05, "HSE06": -0.39, "DD-PBE0": -1.0, "HISS": -0.63, "HSE06, relaxed": -0.65}, "formation_energy_eV": {"r²SCAN": 3.7, "HSE06": 3.57, "DD-PBE0": 3.62, "HISS": 4.28, "HSE06, relaxed": 3.57}}], "level_(+2/0)_from_the_conduction_edge_eV": {"r²SCAN": 0.36, "HSE06": 0.23, "DD-PBE0": -0.07, "HISS": 0.0, "HSE06, relaxed": 0.19}, "that_level_with_the_lower_forms_one_hop_away_eV": {"r²SCAN": 0.46, "HSE06": 0.39, "DD-PBE0": 0.1, "HISS": 0.24, "HSE06, relaxed": 0.36}, "stable_charge_at_the_conduction_edge,_before_any_hop": {"r²SCAN": "+2", "HSE06": "+2", "DD-PBE0": "0", "HISS": "+2", "HSE06, relaxed": "+2"}, "those_methods_agree_on_it": false, "levels_with_every_charge_at_the_chosen_site_eV": {"(+2/+1)": {"r²SCAN": 0.59, "HSE06": 0.53, "DD-PBE0": 0.23, "HISS": 0.33, "HSE06, relaxed": 0.51}, "(+1/0)": {"r²SCAN": 0.13, "HSE06": -0.07, "DD-PBE0": -0.37, "HISS": -0.33, "HSE06, relaxed": -0.14}}, "correlation_energy_U_there,_the_second_electron's_level_less_the_first's_eV": {"r²SCAN": -0.46, "HSE06": -0.6, "DD-PBE0": -0.59, "HISS": -0.66, "HSE06, relaxed": -0.65}, "notes": ["At charge +1, in r²SCAN, the highest filled level lies over the conduction edge or within 0.6 eV of it, so in a larger cell the band may take its electrons.", "At charge 0, in r²SCAN, the highest filled level lies over the conduction edge or within 0.3 eV of it, so in a larger cell the band may take its electrons.", "At charge 0, r²SCAN's search found a way under 0.2 eV high on which it gives electrons to the conduction band.", "At charge 0, the first starts gave no form, so further ones moved metals or an O by 1 to 3 Å, and how fast this one arises is unknown.", "At charge 0, a start in which the vacancy went to another site lay 0.5 eV lower in the search.", "In DD-PBE0, the other charge is the stable one after that hop."], "note_on_the_runs": "A run of rough relaxations has up to four, with the time of all and the steps of the longest.", "run_times": ["rough r²SCAN relaxations of a search, in our DFT code, 48 runs (144 to 145 atoms): 54 to 1,530 s each on 4 vCPUs (AMD EPYC, Intel Xeon).", "relaxations with a learned potential, and not DFT, 2 runs (144 atoms): 6 to 9 s each on one shared H100.", "r²SCAN relaxation and single point, in our DFT code, 4 runs (144 to 145 atoms): 117 to 782 s each on 8 vCPUs (AMD EPYC, Intel Xeon).", "single points in HSE06, DD-PBE0, HISS, with the search for lower states, in our DFT code, 4 runs (144 to 145 atoms): 44 to 106 s each on one H100.", "HSE06 relaxation and single point, in our DFT code, 4 runs (144 to 145 atoms): 21 to 54 s each on one H100.", "the molecule O₂ in each method, in our DFT code (2 atoms): 559 s on 8 vCPUs (Intel Xeon).", "r²SCAN force constants by finite differences, in our DFT code (145 atoms): 652 s on 8 vCPUs (Intel Xeon).", "single points in r²SCAN, HSE06, DD-PBE0, HISS, with the search for lower states, in our DFT code (145 atoms): 105 s on one H100.", "single points in HSE06, with the search for lower states, in our DFT code (145 atoms): 34 s on one H100."]}